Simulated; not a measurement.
{"formula": "Ba3MgPt2O9", "space_group": "P6_3/mmc", "property": "relaxed structure and formation energy", "method": {"name": "r²SCAN", "program": "our DFT code", "known_error": "On oxides and halides in our tests, it missed measured formation enthalpies by 0.07 eV per atom and volumes by 1% on average. Its competing phases and elements may have used one too. Put on one zero, their energies agreed within 0.13 meV per atom in nine of ten, but about one magnetic run in fifty ended in another state."}, "notes": ["A learned potential took the relaxation's first steps, and DFT finished it. No distortion of lower symmetry was looked for, except any that an order of spins or orbitals brings, so the crystal may be unstable against one.", "The values with spin–orbit coupling rest on a further run, with no atom moved and the spins started along c. All the others leave it out. In our tests on six compounds, our DFT code and VASP differed by 0.01 eV per atom on average in the coupling's effect on the formation energy.", "The hull is built from a list of measured and predicted phases of these elements, in the same method. Most of those were relaxed by a learned potential and then loosely by DFT, which in a few left the potential's cell as it was.", "In our tests the cohesive energies of 22 transition metals missed by 0.4 eV per atom on average, and a compound carries its elements' errors in proportion.", "The states at the Fermi level are averaged over about 0.1 eV.", "A label such as Ba1 counts that element's sites, in the structure's order.", "The formation energy is relative to bcc Ba, hcp Mg, fcc Pt and O₂ molecules.", "Our list of phases has no other structure of this formula, so none was compared.", "Without a U, r²SCAN can turn an insulating oxide or halide with moments into a metal.", "r²SCAN can give a metal moments that are too large, or that the real one lacks, and can choose the wrong order."], "caution": "Some of these results are doubtful; see the notes after them.", "structure": {"cell": {"a": 5.774, "c": 14.391}, "sites": [["Ba", "2b", 0, 0, 0.25], ["Ba", "4f", "1/3", "2/3", 0.085], ["Mg", "2a", 0, 0, 0], ["Pt", "4f", "1/3", "2/3", 0.6549], ["O", "6h", 0.516, 0.032, 0.25], ["O", "12k", 0.1699, 0.3398, 0.5809]], "relaxed_in": "r²SCAN", "before_relaxation": {"source": "a guess, made by putting other elements into another crystal's structure, and relaxing or resizing it with learned potentials", "space_group": "P6_3/mmc", "cell": {"a": 5.767, "c": 14.445}, "sites": [["Ba", "2b", 0, 0, 0.25], ["Ba", "4f", "1/3", "2/3", 0.0833], ["Mg", "2a", 0, 0, 0], ["Pt", "4f", "1/3", "2/3", 0.6557], ["O", "6h", 0.5157, 0.0314, 0.25], ["O", "12k", 0.17, 0.34, 0.5813]]}}, "values": {"formation_energy_eV_per_atom": -1.988, "energy_above_hull_meV_per_atom": 0, "cohesive_energy_eV_per_atom": 4.97, "band_gap_eV": 0.0, "states_at_fermi_level_per_eV_per_atom": 0.4, "unenhanced_sommerfeld_coefficient_mJ_per_K2_per_mol_of_atoms": 0.95, "density_g_per_cm3": 7.76, "volume_Å3_per_atom": 13.85, "magnetic_order": "ferromagnetic", "kind_of_order_is_decided_in_this_method": true, "net_moment_μB_per_formula_unit": 2.0, "formation_energy_with_spin_orbit_eV_per_atom": -2.012, "band_gap_with_spin_orbit_eV": 0.0, "dimensions_of_bonding": 3, "is_polar": false, "nearest_neighbours_Å": {"Pt–O": 1.95, "Mg–O": 2.06, "Ba–O": 2.89}, "neighbours": {"Ba1": "12 O (6 at 2.89 and 6 at 2.97 Å) [BaO₁₂ anticuboctahedron]", "Ba2": "12 O (9 at 2.89 and 3 at 3.00 Å) [BaO₁₂ cuboctahedron]", "Mg": "6 O at 2.06 Å [MgO₆ octahedron]", "Pt": "6 O (3 at 1.95 and 3 at 2.03 Å) [PtO₆ octahedron, angles 80 to 93°]", "O1": "2 Pt at 2.03 Å (84° apart) and 4 Ba (2 at 2.89 and 2 at 3.00 Å)", "O2": "1 Pt at 1.95 Å, 1 Mg at 2.06 Å and 4 Ba (3 at 2.89 and 1 at 2.97 Å)"}, "shortest_distances_of_other_pairs_Å": {"Pt–Pt": 2.74, "Ba–Pt": 3.45, "Ba–Mg": 3.55}, "lowest_mixture_of_other_formulas": [{"formula": "Ba2MgPtO6", "space_group": "Fm-3m", "share_of_atoms": 0.667, "formation_energy_eV_per_atom": -2.102, "structure_is_from": "Alexandria"}, {"formula": "BaPtO3", "space_group": "P6_3cm", "share_of_atoms": 0.333, "formation_energy_eV_per_atom": -1.738, "structure_is_by_analogy": true}], "energy_above_that_mixture_meV_per_atom": -7}, "notes_on_the_results": {"notes": ["Through its 12 O, Ba1 shares faces with 6 Ba, 2 Mg and 6 Pt, and corners with 12 Ba. Through its 12 O, Ba2 shares faces with 7 Ba, 3 Mg and 4 Pt, and corners with 9 Ba and 3 Pt. Through its 6 O, Mg shares faces with 8 Ba, and corners with 6 Pt. Through its 6 O, Pt shares faces with 7 Ba and 1 Pt, and corners with 3 Ba and 3 Mg.", "The relaxed crystal is itself among the listed phases, one built by analogy with a form of Ba₃MgIr₂O₉.", "The Pt ions lie on a symmetry axis and, by a rough count from the net moment, may have their d level partly filled. Uniform strains that split it led to no clearly lower state, but no run started from a Jahn–Teller distortion that alternates from ion to ion. So r²SCAN could have missed a gap that needs such a distortion, or an order of the orbitals or charges.", "Its Fermi level lies about 0.4 eV below a gap of about 1.9 eV, with 4 holes between them for every 30 atoms.", "Its states at the Fermi level have no value with spin–orbit coupling, since the ground state and the further runs with it and without it don't all have the same net moment, which may or may not be the coupling's doing.", "The moments vanish in a run with spin–orbit coupling, so the magnetic order that is given may exist only without it."]}, "run_times": {"relaxation_and_ground_state": ["The learned potential PET-MAD, first guess at the structure, which DFT may not use (30 atoms): 31 s on 4 vCPUs (Intel Xeon).", "Our DFT code, r²SCAN single point, 3 runs (30 atoms): from 20 s (108 k-points, light settings) to 30 s (50 k-points, spin-polarised, light settings) on 4 vCPUs (AMD EPYC), summing to 79 s.", "Our DFT code, r²SCAN single point, 16 runs (spin-polarised): from 13 s (30 atoms, 108 k-points, light settings) to 3.4 min (120 atoms, 48 k-points, light settings) on 16 vCPUs (AMD EPYC), summing to 11 min.", "Our DFT code, r²SCAN relaxation, 2 runs (30 atoms, 147 k-points, spin-polarised, 5 steps): 27 to 52 s each on 16 vCPUs.", "Our DFT code, r²SCAN single point (30 atoms, 108 k-points, spin-polarised, light settings): 44 s on 16 vCPUs (AMD EPYC).", "Our DFT code, r²SCAN single point with band energies, 2 runs (30 atoms, 324 k-points, spin-polarised): 34 s (bands at 5 k-points) and 76 s (bands at 71 k-points) on 16 vCPUs (AMD EPYC).", "Our DFT code, r²SCAN single point with density of states (30 atoms, 50 k-points, 400-point k-mesh for the density of states, spin-polarised): 33 s on 16 vCPUs (AMD EPYC).", "Our DFT code, r²SCAN+SOC single point with density of states, 2 runs (30 atoms, 50 k-points, 400-point k-mesh for the density of states): 7.0 to 8.6 min each on 16 vCPUs (AMD EPYC).", "Together these used 8.4 vCPU-hours."]}}